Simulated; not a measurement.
{"formula": "Ga7Te10", "space_group": "R32", "property": "electronic permittivity and Born charges", "method": {"name": "HSE06 perturbation theory, with the ions held, on the structure from r²SCAN+rVV10", "program": "dft", "known_error": "In our tests of HSE06 on 19 crystals without moments, the electronic permittivity was typically 2% from the measured one, and at worst 35% too low."}, "notes": ["The indices and the reflectance, at normal incidence, hold well below the gap and above the vibrations, and the polarisability is by Clausius and Mossotti's relation. A single permittivity is a mean over directions, and the single index and the reflectance follow from the mean electronic permittivity. The principal indices are listed lowest first, and the birefringence is their spread.", "Tensors have x along a and y in the plane of a and b, and a Born tensor is that of the atom at its site's listed position, with a row for each direction of the field. An element's sites are numbered in the structure's order.", "The structure's stability wasn't tested in HSE06.", "The values leave out spin–orbit coupling.", "The remaining notes are on the crystal's structure and ground state.", "Without spin–orbit coupling, a narrow gap in r²SCAN+rVV10 of a compound of Sb, Te, Hg or Tl can be too wide as well as too narrow."], "caution": "Some of these results are doubtful; see the notes after them.", "structure": {"cell": {"a": 14.389, "c": 17.886}, "sites": [["Ga", "6c", 0, 0, 0.069], ["Ga", "18f", 0.0042, 0.4166, 0.7488], ["Ga", "18f", 0.0787, 0.1929, 0.2691], ["Te", "6c", 0, 0, 0.332], ["Te", "9d", 0.5872, 0, 0], ["Te", "9e", 0.1717, 0, 0.5], ["Te", "18f", 0.0316, 0.4665, 0.3954], ["Te", "18f", 0.0532, 0.8621, 0.1279]], "relaxed_in": "r²SCAN+rVV10", "starting_structure": "a measured one from the Crystallography Open Database"}, "values": {"electronic_permittivity": 8.53, "refractive_index": 2.92, "principal_refractive_indices": [2.884, 2.884, 2.994], "birefringence": 0.11, "reflectance_below_the_gap": 0.24, "electronic_polarisability_Å3_per_formula_unit": 91.3, "electronic_permittivity_tensor": [[8.32, 0, 0], [0, 8.32, 0], [0, 0, 8.96]], "born_charges_e": [{"site": "Ga1", "mean": 1.79, "tensor": [[1.85, -0.89, 0], [0.89, 1.85, 0], [0, 0, 1.69]]}, {"site": "Ga2", "mean": 2.43, "tensor": [[1.71, 0.36, 0.36], [-0.06, 2.63, 0.54], [-0.45, 0.36, 2.95]]}, {"site": "Ga3", "mean": 2.51, "tensor": [[1.92, -0.21, 0.21], [-0.06, 2.96, 0.27], [-0.27, 0.32, 2.65]]}, {"site": "Te1", "mean": -1.84, "tensor": [[-2.3, 0.16, 0], [-0.16, -2.3, 0], [0, 0, -0.92]]}, {"site": "Te2", "mean": -1.58, "tensor": [[-1.18, 0, 0], [0, -2.12, -1.12], [0, -0.95, -1.43]]}, {"site": "Te3", "mean": -1.24, "tensor": [[-0.93, 0, 0], [0, -1.15, 0.36], [0, 0.66, -1.64]]}, {"site": "Te4", "mean": -1.72, "tensor": [[-1.51, -0.46, -0.37], [-0.4, -1.7, -0.09], [-0.27, 0.18, -1.95]]}, {"site": "Te5", "mean": -1.8, "tensor": [[-2.18, 0.21, -0.13], [-0.03, -0.85, 0.21], [-0.23, 0.16, -2.37]]}]}, "ground_state": {"method": "r²SCAN+rVV10", "program": "dft", "energy_above_hull_meV_per_atom": 0, "magnetic_order": "none"}, "notes_on_the_results": {"notes": ["Where the gap without exact exchange is narrow or closed, as it is here, HSE06's electronic permittivity can be far off."]}, "run_times": {"this_property": ["HSE06 single point (34 atoms, 3×3×3 k-mesh): 3.6 min on 16 vCPUs (AMD EPYC).", "HSE06 DFPT permittivity and Born charges with their ground state (34 atoms, 3×3×3 k-mesh, further k-points of its own for the field's response): 44 min on 32 vCPUs (Intel Xeon).", "Together these used 25 vCPU-hours."]}}